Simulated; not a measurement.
{"step": "SiH2Cl* → SiHCl* + H*", "face": "CoSi₂(110)", "about": "Part of a network of reactions for the thermal atomic layer deposition of CoSi2 on itself. The slab was cut from the crystal at rev-vdW-DF2's lattice (a = 5.349 Å), and is 7.6 Å thick, with its lowest 60% of atoms held and Co and Si outermost. In rev-vdW-DF2 its surface energy is 16% above that of the lowest face that was tried, (111), at chemical potentials midway between those of the film's equilibria with its two neighbouring solids. In rev-vdW-DF2's tests of this slab with Cl, CO and an adatom, a finer k-mesh than the energies' moved an energy of adsorption by up to 0.03 eV (1.8%), a wider cell (where the site was the same) by 0.02 eV (1.3%), and more held layers by 0.03 eV (1.8%), where the percentages are of those energies' mean size.", "method": "Plane-wave PAW DFT in our DFT code. rev-vdW-DF2 made the structures and vibrations, from starts that learned potentials proposed, and r²SCAN+rVV10, optB88-vdW and RPBE are single points on those structures. optB88-vdW is close kin to rev-vdW-DF2, so their agreement shows little, and RPBE has no dispersion, so it binds large fragments too weakly. A star marks what is adsorbed. Each fragment is alone in its cell on a clean face, where a film that grows is crowded and rough. Energies are electronic, with no zero-point energy unless they say so. The slab is Co30Si60, with its lowest 54 atoms held, in a cell of 1.21 nm² by 25 Å, with a dipole correction. Its k-mesh is 2×2 shifted for structures and 3×3 shifted for energies, which are extrapolated from a Gaussian smearing of 0.2 eV. Each energy had a search for lower electronic states. rev-vdW-DF2's also tested for a magnet, and the other methods have spin only where it found one. Wavenumbers are with the slab held still, so by the reduced mass the stretch of a bond to one of its atoms is too low, by up to about half where that atom is much the lighter. Reactants and products are each at their lowest found, and apart, from runs that aren't among those timed here. Atoms count as bonded within 1.22 times the sum of their covalent radii plus 0.1 Å, and hollows of different stacking aren't told apart.", "search": "The learned potential PET-MAD began 18 scans and 40 guesses with the bonds half made, and refined the lowest, which it also tried at 24 other places. Another learned potential climbed from 32 copies of the lowest tops. DFT tried 2 of the lowest paths, and a lower one may exist. Moves between sites and conformers are taken to be faster than the step. One calculator jumped between all these structures, which is the likely cause of any warning on its trajectory's energy.", "known_errors": ["Against 15 barriers of small molecules on Ru, Rh, Ir and NiAl, derived from measurements (three are those of functionals that match molecular beams, one of them RPBE), the mean absolute error was 0.41 eV (46% of the mean size) in rev-vdW-DF2, 0.50 (55%) in r²SCAN+rVV10, 0.35 (39%) in optB88-vdW and 0.16 (18%) in RPBE. On average rev-vdW-DF2 put the 7 from the gas 0.56 eV (77%) too low, the 5 splittings on the surface 0.29 eV (31%) too low and the 3 recombinations 0.28 eV (22%) too high. In rev-vdW-DF2, 29 differences between them of over 0.2 eV (0.87 on average) were 58% off, and 86% had the right sign. So rev-vdW-DF2 missed our pass mark (0.2 eV and 25%, with differences under 50% off and 85% right in sign). RPBE met it. Trends between faces are barely tested. No measured case had a halogen, a precursor or a large ligand, or was on Mo or a silicide.", "A random 162 steps were searched again on PET-MAD alone, about three times as hard and from another seed. In rev-vdW-DF2 its top was over 0.1 eV lower (about 14% of a typical barrier) in 24, and that much higher in 11. Only 10 of the lower ones were converged saddles that lead to the products, and those were at most 0.5 eV lower.", "As a test of the program alone, VASP made r²SCAN+rVV10 single points on the same structures for 1099 steps of smaller fragments without spin. Its barriers differed from our DFT code's by a mean 0.004 eV (0.6% of their mean size), and by at most 0.03."], "outcome": "The top is a saddle that was converged on DFT's forces, with a negative curvature along its mode. DFT relaxations from its two sides gave the structures before and after it. Those could stop at 0.05 eV/Å, so either may be a shelf and no true minimum.", "top_above_the_reactants_eV": {"rev-vdW-DF2": 0.11, "r²SCAN+rVV10": 0.17, "optB88-vdW": 0.11, "RPBE": 0.05, "range": "0.12 eV, 109% of their mean size (0.06 eV without RPBE)"}, "reaction_energy_eV": {"rev-vdW-DF2": 0.05, "r²SCAN+rVV10": 0.01, "optB88-vdW": 0.07, "RPBE": 0.03, "range": "0.06 eV, of values near zero (0.06 eV without RPBE)", "signs": "too near zero to tell"}, "rates": {"about": "By transition-state theory, at kT/h over the highest in free energy of the top and the two sides, with no tunnelling, diffusion or count of equivalent paths. Where two fragments meet, a constant is per site, and is to be multiplied by both coverages. The adsorbate's atoms vibrate harmonically on a rigid slab, with imaginary modes and those under 50 cm⁻¹ raised to that, which understates the entropy of what is loosely bound.", "°C": [200, 300, 400], "forward": {"rev-vdW-DF2_zero_point_change_to_the_top_eV": -0.06, "rev-vdW-DF2_prefactor_over_the_top_at_300_°C_per_s": "1.1e+13", "log10_rate_constant_per_s": {"rev-vdW-DF2": [12.4, 12.6, 12.7], "r²SCAN+rVV10": [11.8, 12.1, 12.3], "optB88-vdW": [12.4, 12.6, 12.7], "RPBE": [13.0, 13.1, 13.1], "range": [1.2, 1.0, 0.8], "range_without_RPBE": [0.6, 0.5, 0.4]}}, "backward": {"rev-vdW-DF2_zero_point_change_to_the_top_eV": -0.04, "rev-vdW-DF2_prefactor_over_the_top_at_300_°C_per_s": "7.5e+12", "log10_rate_constant_per_s": {"rev-vdW-DF2": [12.5, 12.6, 12.7], "r²SCAN+rVV10": [11.5, 11.8, 12.0], "optB88-vdW": [12.8, 12.8, 12.9], "RPBE": [12.9, 13.0, 13.0], "range": [1.4, 1.2, 1.0], "range_without_RPBE": [1.3, 1.0, 0.9]}}}, "in_rev-vdW-DF2": {"apart": {"SiH2Cl*": "Si to 1 Co and 1 Si; H to 1 Co", "H*": "H to 1 Co and 1 Si", "SiHCl*": "Si to 1 Co and 2 Si"}, "along_the_path": {"before": {"eV_against_the_top_on_the_structures_mesh": -0.12, "parting_Si1–H2_Å": 1.69, "bonded": "Si to 1 Co and 1 Si; H to 1 Co"}, "top": {"eV_against_the_top_on_the_structures_mesh": 0.0, "parting_Si1–H2_Å": 2.24, "bonded": "Si to 1 Co and 1 Si; H to 1 Co"}, "after": {"eV_against_the_top_on_the_structures_mesh": -0.06, "parting_Si1–H2_Å": 2.78, "bonded": "Si to 1 Co and 1 Si; H to 1 Co and 1 Si"}}, "at_the_top": {"bonds_to_the_slab_Å": {"Si1–Co(s)": [2.23], "Si1–Si(s)": [2.37], "H2–Co(s)": [1.53]}, "own_bonds_Å": {"Si1–H3": 1.49, "Si1–Cl4": 2.08}, "bader_charge_e": -0.02, "bader_charges_e": {"Si1": 1.53, "H2": -0.18, "H3": -0.63, "Cl4": -0.74}, "work_function_eV": {"clean": 5.09, "with_it": 5.21}, "d_band_centre_of_the_bonded_atoms_when_clean_eV": -1.17, "largest_move_of_a_slab_atom_Å": 0.17, "wavenumbers_cm-1": "447i 44 65 138 209 316 417 505 517 757 1815 2145", "structure_Å": "Si1 0.00 0.00 1.91; H2 1.46 1.63 1.42; H3 -1.32 0.29 2.52; Cl4 1.19 -0.62 3.49; Co(s) 0.93 0.99 0.14; Si(s) 0.27 -1.41 0.03"}}, "run_times": ["a search for a fragment's poses with the learned potential PET-MAD (94 atoms): 169 s on 16 vCPUs (AMD EPYC).", "a search for a step's saddles with the learned potential PET-MAD (94 atoms): 653 s on 16 vCPUs (AMD EPYC).", "rev-vdW-DF2 search for a saddle and its ends in our DFT code, with the learned potential PET-MAD choosing the steps (94 atoms): 445 s on 16 vCPUs (AMD EPYC).", "rev-vdW-DF2 relaxation of a slab in our DFT code (90 atoms): 25 s on 16 vCPUs (AMD EPYC).", "rev-vdW-DF2 single point on a slab in our DFT code, with a search for lower electronic states, 3 runs (90 to 94 atoms): 59 to 470 s each on 16 vCPUs (AMD EPYC, Intel Xeon).", "r²SCAN+rVV10 single point on a slab in our DFT code, with a search for lower electronic states, 2 runs (90 to 94 atoms): 132 to 289 s each on 16 vCPUs (AMD EPYC, Intel Xeon).", "optB88-vdW single point on a slab in our DFT code, with a search for lower electronic states, 2 runs (90 to 94 atoms): 69 to 154 s each on 16 vCPUs (Intel Xeon).", "RPBE single point on a slab in our DFT code, with a search for lower electronic states, 2 runs (90 to 94 atoms): 27 to 38 s each on 16 vCPUs (AMD EPYC).", "searches for saddles and their ends with a learned potential, and not DFT (94 atoms): 25 s on one shared H100.", "rev-vdW-DF2 force constants of an adsorbate by finite differences in our DFT code (94 atoms): 261 s on 16 vCPUs (AMD EPYC)."]}